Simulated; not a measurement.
{"formula": "NaAuBr4·2H2O", "space_group": "Pnma", "property": "orbital make-up of the electronic states", "method": {"name": "r²SCAN+rVV10, with Löwdin's projections of the states", "program": "our DFT code", "known_error": "In our tests on 61 crystals, our DFT code and VASP agreed within 0.05 eV on a centre and 1 point on a share nine times in ten, but another choice of orbitals often changes a share by 10 to 60% of itself, and typically moves a centre by 0.1 eV, or by 0.3 for an early metal's d and 0.7 for a metal's p."}, "notes": ["Our DFT code projects the states on free atoms' orbitals, made orthogonal by Löwdin's method, and our own script averages over energy, so counts and shares are approximate.", "A shell's centre is the mean energy of the middle 80% of its filled states, over all its element's atoms, and its marks are the means around their 10% and 90% points. Its count includes its share of the bonds, so a formally empty shell has one too.", "What a shell has below the lowest energy that is counted, as in the 2s bands of N, O and F, is left out, so its count can be short.", "Energies are from the valence-band top, and states are counted down to −12 eV. A shell may have gaps between its marks, so its centre is a mean and needn't be a level. Weight in a distant band can pull a mark far out, and the centre too.", "The shares of the highest filled and the lowest empty state are means over any states that are degenerate with them. Those within 0.3 eV can differ, since a flatter band nearby can outweigh that state.", "The rest of the states lies in shells that aren't named, such as most elements' outer s, or in no orbital, as between the atoms. Most metals' empty p shells aren't projected on, so their neighbours' counts and shares take in part of that weight.", "These states are calculated without spin–orbit coupling, which would split Au 5d and Br 4p.", "The remaining notes are on the crystal's structure and ground state.", "In our tests on compounds of Rh, Ir, Pd, Pt or Au with oxygen or a halogen, the gap in r²SCAN+rVV10 was typically 30 to 50% narrower than HSE06's, which may itself be too wide."], "values": {"filled_shells": {"Au 5d": {"electrons_per_atom": 9.2, "centre_eV": -3.8, "lower_mark_eV": -5.3, "upper_mark_eV": -1.4}, "O 2p": {"electrons_per_atom": 5.0, "centre_eV": -4.33, "lower_mark_eV": -7.8, "upper_mark_eV": -1.9}, "H 1s": {"electrons_per_atom": 0.4, "centre_eV": -7.24, "lower_mark_eV": -7.8, "upper_mark_eV": -4.0}, "Br 4p": {"electrons_per_atom": 5.4, "centre_eV": -1.57, "lower_mark_eV": -4.3, "upper_mark_eV": -0.4}}, "shares_within_0.3_eV_of_the_valence_band_top_percent": {"Br 4p": 91, "Au 5d": 7, "O 2p": 1, "the rest": 1}, "shares_within_0.3_eV_of_the_conduction_band_bottom_percent": {"Br 4p": 67, "Au 5d": 28, "the rest": 4}, "shares_of_the_highest_filled_state_percent": {"Br 4p": 91, "Au 5d": 9}, "shares_of_the_lowest_empty_state_percent": {"Br 4p": 66, "Au 5d": 29, "the rest": 4}}, "structure": {"cell": {"a": 13.219, "b": 7.041, "c": 9.282}, "sites": [["Na", "4c", 0.0111, 0.25, 0.0655], ["Au", "4c", 0.0643, 0.25, 0.5175], ["O", "8d", 0.1149, 0.0008, 0.9687], ["H", "8d", 0.1442, 0.4642, 0.8767], ["H", "8d", 0.172, -0.0419, 0.0258], ["Br", "4c", 0.1741, 0.25, 0.3044], ["Br", "4c", 0.2145, 0.25, 0.6739], ["Br", "4c", 0.412, 0.25, 0.1332], ["Br", "4c", 0.4563, 0.25, 0.7689]], "relaxed_in": "r²SCAN+rVV10", "starting_structure": "a measured one from the Crystallography Open Database"}, "ground_state": {"method": "r²SCAN+rVV10", "program": "our DFT code", "energy_above_hull_meV_per_atom": 0, "magnetic_order": "none"}, "notes_on_the_results": {"notes": ["The remaining notes are on the crystal's structure and ground state.", "Its volume ends 5% smaller than in the measured structure from which it began. The calculation leaves out thermal and zero-point expansion."]}, "run_times": {"this_property": ["Our DFT code, r²SCAN+rVV10 single point with density of states (48 atoms, 36 k-points, 240-point k-mesh for the density of states): 87 s on 16 vCPUs (AMD EPYC)."]}}